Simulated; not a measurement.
{"formula": "Ta3VS6", "space_group": "P6_322", "property": "relaxed structure and formation energy", "method": {"name": "r²SCAN", "program": "dft", "known_error": "On magnetic metals in our tests, it missed measured formation enthalpies by 0.08 eV per atom and volumes by 2% on average. Its competing phases and elements may have used any of our builds. Put on one zero, their energies agreed within 0.13 meV per atom in nine of ten, but about one magnetic run in fifty ended in another state."}, "notes": ["A learned potential took the relaxation's first steps, and DFT finished it. No distortion of lower symmetry was looked for, except any that an order of spins or orbitals brings, so the crystal may be unstable against one.", "The hull is built from a list of measured and predicted phases of these elements, in the same method. Most of those were relaxed by a learned potential and then loosely by DFT, which in a few left the potential's cell as it was.", "In our tests the cohesive energies of 22 transition metals missed by 0.4 eV per atom on average, and a compound carries its elements' errors in proportion.", "A label such as Ta1 counts that element's sites, in the structure's order.", "The formation energy is relative to bcc Ta, bcc V and orthorhombic S₈.", "Our list of phases has no other structure of this formula, so none was compared.", "The relaxed crystal is itself among the listed phases, one from the Materials Project.", "r²SCAN can give a metal moments that are too large, or that the real one lacks, and can choose the wrong order."], "caution": "Some of these results are doubtful; see the notes after them.", "structure": {"cell": {"a": 5.766, "c": 12.261}, "sites": [["Ta", "2a", 0, 0, 0], ["Ta", "4f", "1/3", "2/3", 0.502], ["V", "2c", "1/3", "2/3", 0.25], ["S", "12i", 0.0019, 0.3335, 0.1275]], "relaxed_in": "r²SCAN", "before_relaxation": {"source": "a calculated one from the Materials Project", "space_group": "P6_322", "cell": {"a": 5.769, "c": 12.269}, "sites": [["Ta", "2a", 0, 0, 0], ["Ta", "4f", "1/3", "2/3", 0.5019], ["V", "2c", "1/3", "2/3", 0.25], ["S", "12i", 0.0016, 0.3332, 0.1275]]}}, "values": {"formation_energy_eV_per_atom": -1.354, "energy_above_hull_meV_per_atom": 0, "cohesive_energy_eV_per_atom": 5.98, "band_gap_eV": 0.0, "states_at_fermi_level_per_eV_per_atom": 0.06, "unenhanced_sommerfeld_coefficient_mJ_per_K2_per_mol_of_atoms": 0.14, "density_g_per_cm3": 7.4, "volume_Å3_per_atom": 17.65, "magnetic_order": "antiferromagnetic", "kind_of_order_is_decided_in_this_method": true, "net_moment_μB_per_formula_unit": 0.0, "formation_energy_with_spin_orbit_eV_per_atom": -1.348, "band_gap_with_spin_orbit_eV": 0.0, "states_at_fermi_level_with_spin_orbit_per_eV_per_atom": null, "dimensions_of_bonding": 3, "is_polar": false, "nearest_neighbours_Å": {"V–S": 2.43, "Ta–S": 2.47}, "neighbours": {"Ta1": "6 S at 2.47 Å and 6 Ta at 3.33 Å [TaS₆ trigonal prism]", "Ta2": "6 S (3 at 2.47 and 3 at 2.49 Å), 1 V at 3.09 Å and 6 Ta at 3.33 Å [TaS₆ trigonal prism]", "V": "6 S at 2.43 Å and 2 Ta at 3.09 Å [VS₆ octahedron, angles 86 to 94°]", "S": "1 V at 2.43 Å and 3 Ta (2 at 2.47 and 1 at 2.49 Å)"}, "lowest_mixture_of_other_formulas": [{"formula": "Ta4VS8", "space_group": "P6_3/mmc", "share_of_atoms": 0.9, "formation_energy_eV_per_atom": -1.327, "structure_is_by_analogy": true}, {"formula": "VS", "space_group": "P6_3/mmc", "share_of_atoms": 0.061, "formation_energy_eV_per_atom": -1.319, "structure_is_from": "the Materials Project"}, {"formula": "Ta3S2", "space_group": "Aem2", "share_of_atoms": 0.038, "formation_energy_eV_per_atom": -0.88, "structure_is_from": "the Materials Project"}], "energy_above_that_mixture_meV_per_atom": -45}, "measured": ["Measured: band gap 0 eV (metallic, no gap)."], "notes_on_the_results": {"notes": ["The values with spin–orbit coupling rest on a further run, with no atom moved and the spins started along c. All the others leave it out. The states vary steeply with energy near the Fermi level, so their average can be far from the density at that level itself.", "The states at the Fermi level are averaged over about 0.1 eV. Its bands overlap so little that this average may be what gives it most of them, so they and the Sommerfeld coefficient are only rough.", "Through its 6 S, Ta1 shares edges with 6 Ta, and corners with 6 V. Through its 6 S, Ta2 shares a face with 1 V, edges with 6 Ta, and corners with 3 V. Through its 6 S, V shares faces with 2 Ta, and corners with 12 Ta.", "Any gap is under 0.05 eV, as the valence and conduction bands touch or nearly do.", "With spin–orbit coupling it has no gap, as the valence and conduction bands overlap by at least 0.07 eV. Without it there is none, as they touch.", "Its bands, in r²SCAN, touch or overlap only slightly, and that functional can close a real gap."]}, "run_times": {"relaxation_and_ground_state": ["The learned potential PET-OMat, first guess at the structure, which DFT may not use (20 atoms): 10 s on 4 vCPUs (Intel Xeon).", "r²SCAN single point, 2 runs (20 atoms): 20 s (196 k-points, light settings) and 21 s (32 k-points, spin-polarised) on 4 vCPUs (AMD EPYC).", "r²SCAN single point, 10 runs (spin-polarised): from 13 s (20 atoms, 196 k-points, light settings) to 2.3 min (40 atoms, 200 k-points) on 16 vCPUs, summing to 8.3 min.", "r²SCAN relaxation (20 atoms, 147 k-points, spin-polarised, 6 steps): 27 s on 16 vCPUs (AMD EPYC).", "r²SCAN single point with band energies, 3 runs (40 atoms, 200 k-points, spin-polarised): from 1.9 min (bands at 7 k-points) to 4.0 min (bands at 88 k-points) on 16 vCPUs (AMD EPYC), summing to 8.5 min.", "r²SCAN single point with density of states (40 atoms, 45 k-points, 360-point k-mesh for the density of states, spin-polarised): 4.9 min on 16 vCPUs (AMD EPYC).", "r²SCAN+SOC single point with density of states (40 atoms, 45 k-points, 360-point k-mesh for the density of states): 3.8 min on 16 vCPUs (AMD EPYC).", "r²SCAN+SOC single point with band energies (40 atoms, 45 k-points, bands at 16 k-points): 1.7 min on 16 vCPUs (AMD EPYC).", "Together these used 7.4 vCPU-hours."]}}